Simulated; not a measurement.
{"formula": "CuSeO3", "space_group": "Pnma", "property": "orbital make-up of the electronic states", "method": {"name": "r²SCAN, with Löwdin's projections of the states", "program": "our DFT code", "known_error": "In our tests on 61 crystals, our DFT code and VASP agreed within 0.05 eV on a centre and 1 point on a share nine times in ten, but another choice of orbitals often changes a share by 10 to 60% of itself, and typically moves a centre by 0.1 eV, or by 0.3 for an early metal's d and 0.7 for a metal's p."}, "notes": ["Our DFT code projects the states on free atoms' orbitals, made orthogonal by Löwdin's method, and our own script averages over energy, so counts and shares are approximate.", "A shell's centre is the mean energy of the middle 80% of its filled states, over all its element's atoms, and its marks are the means around their 10% and 90% points. Its count includes its share of the bonds, so a formally empty shell has one too.", "What a shell has below the lowest energy that is counted, as in the 2s bands of N, O and F, is left out, so its count can be short.", "Energies are from the valence-band top, and states are counted down to −12 eV. A shell may have gaps between its marks, so its centre is a mean and needn't be a level. Weight in a distant band can pull a mark far out, and the centre too.", "The shares of the highest filled and the lowest empty state are means over any states that are degenerate with them. Those within 0.3 eV can differ, since a flatter band nearby can outweigh that state.", "The rest of the states lies in shells that aren't named, such as most elements' outer s, or in no orbital, as between the atoms. Most metals' empty p shells aren't projected on, so their neighbours' counts and shares take in part of that weight.", "These states are calculated without spin–orbit coupling, which would split Se 4p.", "The remaining notes are on the crystal's structure and ground state.", "A real form can lie above another if it is made at high pressure or temperature. DFT can also misrank two forms, as r²SCAN puts rutile above anatase, and hcp Co above bcc.", "r²SCAN binds monovalent Cu in oxides too weakly against divalent Cu and the metal, by about 0.1 eV for each Cu atom in our test against measurement. So it makes Cu₂O unstable against CuO and Cu, though the real one is stable.", "r²SCAN can choose the wrong magnetic order, or give one to a crystal that really has none."], "caution": "The crystal's structure or ground state is in some doubt; see the notes after the results.", "values": {"filled_shells": {"Cu 3d": {"electrons_per_atom": 9.2, "centre_eV": -2.01, "lower_mark_eV": -4.3, "upper_mark_eV": -0.6}, "Se 4p": {"electrons_per_atom": 2.1, "centre_eV": -5.29, "lower_mark_eV": -7.0, "upper_mark_eV": -1.4}, "O 2p": {"electrons_per_atom": 4.9, "centre_eV": -3.49, "lower_mark_eV": -7.1, "upper_mark_eV": -0.8}}, "shares_within_0.3_eV_of_the_valence_band_top_percent": {"O 2p": 53, "Cu 3d": 35, "Se 4p": 5, "the rest": 7}, "shares_within_0.3_eV_of_the_conduction_band_bottom_percent": {"Cu 3d": 60, "O 2p": 25, "Se 4p": 4, "the rest": 10}, "shares_of_the_highest_filled_state_percent": {"O 2p": 59, "Cu 3d": 25, "Se 4p": 7, "the rest": 8}, "shares_of_the_lowest_empty_state_percent": {"Cu 3d": 66, "O 2p": 18, "Se 4p": 2, "the rest": 13}, "other_spins_edge_below_the_valence_band_top_eV": 0.19, "other_spins_edge_above_the_conduction_band_bottom_eV": 3.17, "top_and_bottom_have_opposite_spins": true}, "structure": {"cell": {"a": 6.073, "b": 7.24, "c": 5.356}, "sites": [["Cu", "4a", 0, 0, 0], ["Se", "4c", 0.0453, 0.25, 0.4937], ["O", "4c", 0.068, 0.25, 0.1664], ["O", "8d", 0.2056, 0.0685, 0.5846]], "relaxed_in": "r²SCAN", "starting_structure": "a calculated one from the Materials Project"}, "ground_state": {"method": "r²SCAN", "program": "our DFT code", "energy_above_hull_meV_per_atom": 16, "magnetic_order": "ferromagnetic"}, "notes_on_the_results": {"notes": ["The remaining notes are on the crystal's structure and ground state.", "The crystal lies 16 meV per atom above another structure of this formula, one from the Materials Project in space group Pbca.", "Without a U, the gap in r²SCAN of a compound with moments on an open d shell can be several times too narrow."]}, "run_times": {"this_property": ["Our DFT code, r²SCAN single point with density of states (20 atoms, 80 k-points, 792-point k-mesh for the density of states, spin-polarised): 48 s on 16 vCPUs (AMD EPYC)."]}}